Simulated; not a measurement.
{"formula": "C9H13F6N2O2PRu", "space_group": "P1", "property": "refractive index and optical absorption", "method": {"name": "r²SCAN+rVV10 by independent particles, moved to HSE06's gap, without excitons, local fields, phonons or spin–orbit coupling", "program": "dft", "known_error": "In our tests on three crystals of molecules or rare-gas atoms the refractive index was 6 to 9% too high, partly because their relaxed cells are denser than the measured ones."}, "notes": ["If this gap lies between the filled and the empty d levels of Ru, excitations within that shell can absorb light far below it.", "The onsets rest on HSE06's gap, which is too narrow in such crystals, and leave out excitons, which lower a real edge and so take back much of that error, or reverse it. In our two tests, that gap lay 0.3 and 0.4 eV above the measured edge of absorption.", "Coordinates of k are in the reciprocal axes of the conventional cell.", "The remaining notes are on the crystal's structure and ground state.", "In a crystal of molecules, the gap in r²SCAN+rVV10 was typically 35 to 45% narrower than by G₀W₀ in our tests."], "caution": "The crystal's structure or ground state is in some doubt; see the notes after the results.", "values": {"refractive_index_at_long_wavelengths": 1.66, "electronic_permittivity": 2.77, "refractive_index_at_589_nm": 1.69, "refractive_index_at_589_nm_by_polarisation": {"at 43° from b": 1.62, "at 34° from a": 1.65, "at 43° from c": 1.79}, "birefringence_at_long_wavelengths": 0.146, "birefringence_at_589_nm": 0.167, "abbe_number": 39, "onset_of_direct_absorption_at_1_per_μm_eV": 4.57, "onset_above_band_gap_eV": 0.02, "onset_of_direct_absorption_at_10_per_μm_eV": 5.79, "direct_absorption_at_589_nm_per_μm": 0, "efficiency_of_an_ideal_solar_cell_0.5_μm_thick_by_direct_absorption_percent": 0.0}, "structure": {"cell": {"a": 6.266, "b": 9.165, "c": 11.614, "alpha": 99.1, "beta": 103.52, "gamma": 95.35}, "sites": [["N", "1a", -0.0075, -0.0011, 0.0054], ["N", "1a", 0.0319, 0.7561, 0.8526], ["N", "1a", 0.6157, 0.4923, 0.2863], ["N", "1a", 0.7361, 0.2767, 0.139], ["H", "1a", 0.0411, 0.1096, 0.0432], ["H", "1a", 0.1196, 0.949, 0.5877], ["H", "1a", 0.1627, 0.7275, 0.8203], ["H", "1a", 0.1625, 0.2631, 0.36], ["H", "1a", 0.2162, 0.2022, 0.7204], ["H", "1a", 0.1934, 0.6713, 1.0061], ["H", "1a", 0.1996, 0.914, 0.1485], ["H", "1a", 0.4255, 0.5601, 0.1291], ["H", "1a", 0.463, 0.1566, 0.485], ["H", "1a", 0.5225, 0.5369, 0.3403], ["H", "1a", 0.5185, 0.8825, 0.7071], ["H", "1a", 0.5615, 0.3678, -0.0088], ["H", "1a", 0.6148, 0.1344, 0.836], ["H", "1a", 0.6553, 0.1757, 0.0905], ["H", "1a", 0.7024, 0.3996, 0.5689], ["H", "1a", 0.5721, 0.9653, 0.3372], ["H", "1a", 0.7532, 0.5678, 0.3003], ["H", "1a", 0.7857, 0.4883, 0.0944], ["H", "1a", 0.7767, 0.7884, 0.587], ["H", "1a", 0.8423, 0.9658, 0.0212], ["H", "1a", 0.8978, 0.2802, 0.135], ["H", "1a", 0.9611, 0.3003, 0.8385], ["H", "1a", 0.8986, 0.6817, 0.8041], ["H", "1a", 0.9207, 0.7118, 0.0028], ["H", "1a", 0.9205, 0.0165, 0.2776], ["H", "1a", 1.0523, 0.4539, 0.5042], ["Ru", "1a", 0.687, 0.2767, 0.3145], ["Ru", "1a", 0.9951, 0.9783, 0.8222], ["C", "1a", 0.0055, -0.0071, 0.6367], ["C", "1a", 0.0196, 0.2361, 0.3939], ["C", "1a", 0.0577, 0.1371, 0.7104], ["C", "1a", 0.0762, 0.7491, 0.9827], ["C", "1a", 0.1639, 0.9073, 0.0514], ["C", "1a", 0.3062, 0.336, 0.1438], ["C", "1a", 0.3715, 0.9618, 0.0144], ["C", "1a", 0.4905, 0.4623, 0.1584], ["C", "1a", 0.6213, 0.1763, 0.4638], ["C", "1a", 0.6473, 0.4024, 0.0861], ["C", "1a", 0.6621, 0.9554, 0.7037], ["C", "1a", 0.7179, 0.0999, 0.7763], ["C", "1a", 0.6836, 0.0666, 0.3804], ["C", "1a", 0.7567, 0.3139, 0.5113], ["C", "1a", 0.8093, 0.9025, 0.6353], ["C", "1a", 0.9137, 0.1933, 0.7785], ["C", "1a", 0.8819, 0.0962, 0.3464], ["C", "1a", 0.9562, 0.3445, 0.4749], ["P", "1a", 0.1829, 0.721, 0.3562], ["P", "1a", 0.4623, 0.5357, 0.7592], ["O", "1a", 0.1289, 0.3239, 0.0668], ["O", "1a", 0.3311, 0.0114, 0.9146], ["O", "1a", 0.3555, 0.2394, 0.2118], ["O", "1a", 0.5596, 0.9559, 0.075], ["F", "1a", 0.0225, 0.6973, 0.4443], ["F", "1a", 0.1294, 0.5435, 0.2983], ["F", "1a", 0.2364, 0.8965, 0.4126], ["F", "1a", 0.2538, 0.6011, 0.6834], ["F", "1a", 0.3076, 0.4676, 0.8364], ["F", "1a", 0.3411, 0.7435, 0.2667], ["F", "1a", 0.3912, 0.6878, 0.4553], ["F", "1a", 0.4036, 0.3825, 0.6615], ["F", "1a", 0.5223, 0.6907, 0.8569], ["F", "1a", 0.6186, 0.605, 0.682], ["F", "1a", 0.6743, 0.474, 0.8351], ["F", "1a", 0.9722, 0.7498, 0.2549]], "relaxed_in": "r²SCAN+rVV10", "starting_structure": "a measured one from the Crystallography Open Database"}, "ground_state": {"method": "r²SCAN+rVV10", "program": "dft", "energy_above_hull_meV_per_atom": 150, "magnetic_order": "none"}, "notes_on_the_results": {"notes": ["Every transition is moved up by 1.22 eV, which makes the least direct gap 4.57 eV, as in HSE06. The band gap in HSE06 is 4.55 eV, and without phonons nothing is absorbed between the two.", "The transition across r²SCAN+rVV10's least direct gap, at the zone-boundary point k = (0, 0, 0.5), is weak: its Kane energy 2|p|²/m is 0.03 eV, as a mean over polarisations. The first transition at that point whose mean Kane energy is 1 eV or more lies 1.32 eV higher.", "Some polarisation reaches 1 per μm at 4.57 eV, and at 4.82 eV all of them do, a spread of 0.25 eV. The first polarisation lies at 8° from b and the last nearly perpendicular to the bc plane, 89° apart. In between, the strongest absorption falls back to 0.64 per μm, at 4.65 eV.", "Up to 12 eV, the mean ε₂, smoothed by 0.1 eV, has peaks of 0.36 at 5.0 eV, 2.6 at 6.0 eV, 2.2 at 7.5 eV and 3.2 at 8.6 eV.", "The remaining notes are on the crystal's structure and ground state.", "The crystal's relaxation moved far from the starting structure.", "Its volume ends 6% smaller than in the measured structure from which it began. The calculation leaves out thermal and zero-point expansion."]}, "run_times": {"this_property": ["HSE06 single point with band energies (68 atoms, 12 k-points, bands at 7 k-points): 32 s on 32 vCPUs (AMD EPYC).", "r²SCAN+rVV10 single point with independent-particle optics (68 atoms, 32 k-points, 302 bands, k·p interpolation between the k-points): 55 s on 16 vCPUs (AMD EPYC).", "r²SCAN+rVV10 single point with independent-particle optics (68 atoms, 32 k-points, 1 k-point for the optics, 104 empty bands): 43 s on 16 vCPUs (AMD EPYC).", "Together these used 43 vCPU-minutes."]}}